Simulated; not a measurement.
{"formula": "Sr3In2O6", "space_group": "I4/mmm", "property": "elastic stiffness", "method": {"name": "r²SCAN, from the stresses under strains of about 1% with the atoms relaxed, at 0 K", "program": "dft", "known_error": "In our tests of r²SCAN on semiconductors and insulators without moments, the bulk modulus was typically 6% from the measured one (167 crystals), and the shear modulus 4%, mostly too high (57)."}, "notes": ["The constants are the independent ones, in Voigt's notation, with x along a and y in the plane of a and b.", "The first three moduli are a polycrystal's, as Hill's means of Reuss's and Voigt's bounds, and they give the sound speeds and the Debye temperature. The hydrostatic bulk modulus is a single crystal's, in the limit of zero pressure. The minimum conductivity is Cahill's estimate of what vibrations alone would carry in the same solid fully disordered, at high temperature, and isn't the crystal's.", "An elastically stable crystal can still have unstable vibrations.", "The remaining notes are on the crystal's structure and ground state.", "The gap of an oxide of Zn, Cd, In or tetravalent Sn in r²SCAN is often half the real one."], "structure": {"cell": {"a": 4.12, "c": 20.378}, "sites": [["Sr", "2a", 0, 0, 0], ["Sr", "4e", 0, 0, 0.1828], ["In", "4e", 0, 0, 0.3997], ["O", "4e", 0, 0, 0.2984], ["O", "8g", 0, 0.5, 0.0806]], "relaxed_in": "r²SCAN", "starting_structure": "a calculated one from the Open Quantum Materials Database"}, "values": {"bulk_modulus_GPa": 106, "shear_modulus_GPa": 37.9, "young_modulus_GPa": 102, "poisson_ratio": 0.34, "elastically_stable": true, "elastic_constants_GPa": {"C11": 154, "C12": 122, "C13": 59.1, "C33": 173, "C44": 32.7, "C66": 72.0}, "density_g_per_cm3": 5.65, "hydrostatic_bulk_modulus_GPa": 106, "bulk_modulus_bounds_GPa": [106, 107], "shear_modulus_bounds_GPa": [32.4, 43.5], "universal_anisotropy_index": 1.7, "bulk_over_shear_modulus": 2.8, "young_moduli_along_x_y_z_GPa": [55.3, 55.3, 147], "linear_compressibilities_along_x_y_z_per_TPa": [2.79, 2.79, 3.88], "longitudinal_sound_speed_km_per_s": 5.27, "transverse_sound_speed_km_per_s": 2.59, "mean_sound_speed_km_per_s": 2.91, "debye_temperature_K": 346, "minimum_lattice_thermal_conductivity_W_per_m_K": 0.93}, "ground_state": {"method": "r²SCAN", "program": "dft", "energy_above_hull_meV_per_atom": 81, "magnetic_order": "none"}, "run_times": {"this_property": ["r²SCAN relaxation in a fixed cell for the elastic constants, 5 runs (11 atoms, 100 k-points): from 8 s (2 steps) to 26 s (6 steps) on 4 vCPUs (Intel Xeon 6975P-C), summing to 96 s."]}}